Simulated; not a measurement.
{"formula": "Ba6Au3IBr2", "space_group": "C2/m", "property": "Bader charges", "method": {"name": "r²SCAN+rVV10, with Bader's analysis of the density", "program": "our DFT code", "known_error": "In our tests on over 100 crystals, our DFT code's and VASP's mean charges of an element differed by 0.01 e in the median, and by about 0.3 e at most, in perchlorates, where our DFT code's match a calculation with all the electrons."}, "notes": ["A Bader charge is not an oxidation state: in a salt it's usually smaller, and in an alloy it also counts how the atoms share the space.", "Our own script averages the atoms' charges, and gives any maximum of the density on a bond between two like atoms of a non-metal or metalloid to those atoms.", "Electrons between the atoms, as in an electride, count as an atom's unless the density has a maximum there.", "The values leave out spin–orbit coupling.", "The remaining notes are on the crystal's structure and ground state.", "The ground state's two gaps alone don't show whether spin–orbit coupling has inverted the bands."], "structure": {"cell": {"a": 21.536, "b": 4.596, "c": 10.001, "beta": 109.88}, "sites": [["Ba", "4i", 0.1612, 0, 0.0959], ["Ba", "4i", 0.1755, 0, 0.5668], ["Ba", "4i", 0.4931, 0, 0.7731], ["Au", "2a", 0, 0, 0], ["Au", "4i", 0.334, 0, 0.6703], ["I", "2c", 0, 0, 0.5], ["Br", "4i", 0.3336, 0, 0.1686]], "relaxed_in": "r²SCAN+rVV10", "starting_structure": "a calculated one from the Alexandria database"}, "values": {"mean_charges_e": {"Ba": 1.26, "Au": -1.62, "I": -0.88, "Br": -0.9}, "mean_basin_volumes_Å3": {"Ba": 31.2, "Au": 45.5, "I": 52.3, "Br": 44.6}}, "ground_state": {"method": "r²SCAN+rVV10", "program": "our DFT code", "energy_above_hull_meV_per_atom": 15, "magnetic_order": "none"}, "run_times": {"this_property": ["Our DFT code, r²SCAN+rVV10 single point with Bader charges (12 atoms, 192 k-points): 23 s on 16 vCPUs (Intel Xeon)."]}}